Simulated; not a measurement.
{"formula": "AcCoH6", "space_group": "R-3m", "property": "refractive index and optical absorption", "method": {"name": "r²SCAN by independent particles, moved to HSE06's gap, without excitons, local fields, phonons or spin–orbit coupling", "program": "dft"}, "notes": ["The onsets share the error of HSE06's gap. In our tests on eight compounds of Cr, Fe, Co or Ni without moments, HSE06's gap was always wider than the measured one, by 0.5 to 2.3 eV, about as much as it lay above plain r²SCAN's.", "Coordinates of k are in the reciprocal axes of the conventional cell.", "The remaining notes are on the crystal's structure and ground state.", "The gap in r²SCAN is typically 20 to 30% too narrow, by our tests."], "caution": "Some of these results are doubtful; see the notes after them.", "values": {"refractive_index_at_long_wavelengths": 2.25, "electronic_permittivity": 5.04, "refractive_index_at_589_nm": 2.33, "refractive_index_at_589_nm_by_polarisation": {"across c": 2.32, "along c": 2.35}, "birefringence_at_long_wavelengths": 0.016, "birefringence_at_589_nm": 0.022, "abbe_number": 20, "onset_of_direct_absorption_at_1_per_μm_eV": 3.64, "onset_above_band_gap_eV": 0.05, "onset_of_direct_absorption_at_10_per_μm_eV": 4.15, "direct_absorption_at_589_nm_per_μm": 0, "efficiency_of_an_ideal_solar_cell_0.5_μm_thick_by_direct_absorption_percent": 0.7}, "structure": {"cell": {"a": 4.683, "c": 11.706}, "sites": [["Ac", "3a", 0, 0, 0], ["Co", "3b", 0, 0, 0.5], ["H", "18h", 0.1572, 0.8428, 0.4294]], "relaxed_in": "r²SCAN", "starting_structure": "a calculated one from the Alexandria database"}, "ground_state": {"method": "r²SCAN", "program": "dft", "energy_above_hull_meV_per_atom": 0, "magnetic_order": "none"}, "notes_on_the_results": {"notes": ["The shift to HSE06's gap, of 1.29 eV, is probably set by d or f levels. It would then be false for the other transitions, and this spectrum far from the real one.", "Every transition is moved up by 1.29 eV, which makes the least direct gap 3.59 eV, as in HSE06. That is also its band gap.", "The transition across r²SCAN's least direct gap, at the zone-boundary point k = (0, 0.5, 1), is forbidden or nearly so: its Kane energy 2|p|²/m is under 0.01 eV. The first transition at that point whose mean Kane energy is 1 eV or more lies 0.59 eV higher.", "The polarisations' onsets lie close together: their spread, from where one reaches 1 per μm to where all do, is 0.01 eV.", "Up to 11 eV, the mean ε₂, smoothed by 0.1 eV, has peaks of 5.3 at 6.6 eV, 6.0 at 8.2 eV and 6.2 at 10.4 eV.", "Spin–orbit coupling, which is left out, narrows the least direct gap by 0.06 eV, and may move the onsets by as much.", "If this gap lies between the filled and the empty d levels of Co, HSE06 may overstate it, since in pyrite it sets such levels over 1 eV farther apart than GW does (Zhang and Jiang, 2021, Front. Chem. 9, 747972). The onsets would then be too high, and the index too low."], "on_the_method": {"known_error": "In our test on pyrite, in which so large a shift was set by d levels, this method put the edge of absorption over 1 eV too high."}}, "run_times": {"this_property": ["HSE06 single point with band energies (8 atoms, 5×5×5 k-mesh, bands at 4 k-points): 16 s on 16 vCPUs (AMD EPYC).", "r²SCAN single point with independent-particle optics, 2 runs (8 atoms, 6×6×6 k-mesh): 6 s (1 k-point for the optics, 29 empty bands) and 2.3 min (37 empty bands, k·p interpolation between the k-points) on 4 vCPUs (AMD EPYC).", "Together these used 14 vCPU-minutes."]}}